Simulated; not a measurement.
{"formula": "BiIrO4", "space_group": "P2_1/c", "property": "band gap", "method": {"name": "HSE06, without phonons or spin–orbit coupling", "program": "dft", "known_error": "In our one test on a magnet of a 4d or 5d metal HSE06's gap was about 2 eV wider than the measured one, and in 44 magnetic insulators of 3d metals it missed by 0.7 eV on average."}, "notes": ["Spin–orbit coupling, which is left out, may narrow or close this gap.", "In our tests on 266 insulators with bismuth, it took 0.45 eV off the gap in the median, and up to 1.7.", "HSE06's band edges were sought on its k-mesh, at points where the ground state's bands lie at or near their edges, and where its own levels pointed to a narrower gap. So a place that symmetry doesn't fix is usually taken from those bands, and is only rough.", "HSE06 with spin–orbit coupling isn't set up here for magnets.", "An atomic sphere holds only a third to three quarters of a 4d or 5d ion's spin.", "Coordinates of k are in the reciprocal axes of the conventional cell.", "The remaining notes are on the crystal's structure and ground state.", "Without a U, r²SCAN can turn an insulating oxide or halide with moments into a metal.", "The magnetic orders were compared without spin–orbit coupling, which is strong on Ir, and can change which is lowest.", "r²SCAN can give a metal moments that are too large, or that the real one lacks, and can choose the wrong order."], "caution": "Some of these results are doubtful; see the notes after them.", "structure": {"cell": {"a": 7.541, "b": 5.465, "c": 7.455, "beta": 99.46}, "sites": [["Bi", "4e", 0.1668, 0.2228, 0.3864], ["Ir", "4e", 0.3383, 0.7321, 0.2013], ["O", "4e", 0.1145, 0.5384, 0.1836], ["O", "4e", 0.1897, 0.0113, 0.1268], ["O", "4e", 0.3381, 0.633, 0.9483], ["O", "4e", 0.4367, 0.092, 0.7993]], "relaxed_in": "r²SCAN", "starting_structure": "a calculated one from the Alexandria database"}, "values": {"band_gap_eV": 0.26, "gap_type": "indirect", "valence_top_at": "near k = (0.12, 0.38, −0.32)", "conduction_bottom_at": "near k = (0.38, 0.38, −0.47)", "least_direct_gap_eV": 0.43, "least_direct_gap_at": "near k = (0.3, 0.39, −0.4)", "band_gap_with_spin_orbit_eV": null, "sizes_of_the_largest_moments_within_atomic_spheres_μB": {"Ir": 0.72, "O": 0.23}}, "ground_state": {"method": "r²SCAN", "program": "dft", "energy_above_hull_meV_per_atom": 28, "band_gap_eV": 0.0, "band_gap_with_spin_orbit_eV": 0.0, "magnetic_order": "antiferromagnetic", "kind_of_order_is_decided_in_this_method": false}, "notes_on_the_results": {"notes": ["At their nearest, the two edges' k-points lie 0.23 Å⁻¹ apart.", "HSE06 can hold up moments and open a false gap in a compound of a 4d or 5d metal that is really a metal, as many ruthenates and molybdates are.", "The remaining notes are on the crystal's structure and ground state.", "The magnetic order is undecided, since the lowest states are too close to rank with confidence.", "Spin–orbit coupling takes the ground state's largest spin moment from 0.40 to 0.19 μB."]}, "run_times": {"this_property": ["HSE06 single point with band energies, 5 runs (24 atoms, 54 k-points, spin-polarised): from 5.4 min (bands at 11 k-points) to 13 min (bands at 14 k-points) on 16 vCPUs (AMD EPYC), summing to 40 min.", "PBEsol+U single point, 4 runs (24 atoms, 12 k-points, spin-polarised): 15 to 32 s each on 4 vCPUs, summing to 99 s.", "PBEsol+U search for the lowest filling of the orbitals (24 atoms, 12 k-points, spin-polarised, light settings): 3.4 min on 4 vCPUs (AMD EPYC 9R45).", "HSE06 single point with band energies (24 atoms, 54 k-points, bands at 11 k-points, spin-polarised): 11 min on 32 vCPUs (AMD EPYC).", "Together these used 17 vCPU-hours."]}}